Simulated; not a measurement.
{"formula": "Mg2PN3", "space_group": "Cmc2_1", "property": "point defect", "of": {"defect": "interstitial Mg"}, "method": {"name": "HSE06 supercell at one k-point, with the atoms held where r²SCAN left them after a search in PBEsol, and corrected for its size", "program": "VASP 6.6.1, with our DFT code for the band gap and the permittivities, and pydefect 0.10.1 for the correction", "known_error": "This sort of defect wasn't checked systematically, but donors' levels deeper than 0.1 eV were 0.3 eV from measured ones on average, and anion vacancies' 0.5 eV."}, "notes": ["Charges from +2 to −2 were calculated, in a supercell of 72 atoms whose images lie 9.7 Å apart. There, at one mean-value k-point, away from Γ, VASP relaxed ten defect structures with PBEsol, and then, with r²SCAN, the best at each charge that the defect held. A relaxation stops, often at its first step in the second functional, once it is predicted to gain under 4 meV more in the first or 8 meV in the second, and that gain is counted. One that runs out of steps may have up to 50 meV left. The size correction (after Kumagai and Oba) uses a static permittivity of 7.4 to 12.8 by axis.", "Only its likeliest places were calculated, so a lower one may have been missed. Only the nearest neighbours are listed, so longer bonds may be left out.", "The remaining notes are on the crystal's structure and ground state.", "The gap in r²SCAN is typically 20 to 30% too narrow, by our tests."], "caution": "Some of these results are doubtful; see the notes after them.", "structure": {"cell": {"a": 9.723, "b": 5.653, "c": 4.708}, "sites": [["Mg", "8b", 0.1633, 0.1662, 0], ["P", "4a", 0, 0.338, 0.478], ["N", "4a", 0, 0.3901, 0.1236], ["N", "8b", 0.1405, 0.1968, 0.5498]], "relaxed_in": "r²SCAN", "starting_structure": "a calculated one from the Materials Project"}, "values": {"host_band_gap_eV": 5.06, "stable_charges": null, "transition_levels": null}, "ground_state": {"method": "r²SCAN", "program": "our DFT code", "energy_above_hull_meV_per_atom": 0, "magnetic_order": "none"}, "notes_on_the_results": {"notes": ["VASP then ran HSE06 on five of the defect's structures and on the perfect cell, with the atoms held. Those are the states that were stable in r²SCAN or might become so, and the hybrid hasn't tested any other charge. The valence-band top is the perfect cell's highest level, moved by r²SCAN's step from its k-point to the true top, and the gap of 5.1 eV is HSE06's by our DFT code.", "The study in r²SCAN has these doubts. The closed shell at a charge of 0 came out unstable beside a stable open one, from whose structure it wasn't started. So a lower form or spin of it may have been missed, and its energy and levels aren't settled. A charge more negative than 0 would be unusual for this defect, and isn't counted. Its last electrons may be trapped on the host's atoms beside it. Whether a charge more negative than 0 is stable isn't known, since that turns on an energy that this method can't give. The hybrid ran only on its structures, so a level beside a charge of 0 and −1 isn't settled here either.", "As the Fermi level rises through the gap, the defect's charge seems to go from +2 to −1, then −2. (+2/−1) isn't settled, and came out 3.38 eV above the valence-band top and 1.69 eV below the conduction-band bottom. It takes more than one electron at once (negative U), and there the charge +1 lies 0.99 eV higher and 0 lies 0.23 eV higher. (−1/−2) isn't settled, and came out 4.05 eV above the valence-band top and 1.02 eV below the conduction-band bottom.", "Counting from the valence-band top, the study from r²SCAN's energies, in the same gap, has (+2/−1) at 3.33 eV; (−1/−2) at 4.13 eV. Not all of that study's levels are settled.", "At a charge of +2, it has 5 N at 2.03 to 2.19 Å, 3 Mg at 2.32 to 2.47 Å and 1 P at 2.44 Å. At a charge of −1, with one unpaired electron and 48% of the atoms' spin on one P, it has 4 N at 1.88 to 2.23 Å, and one P atom has moved 1.3 Å away from it. At a charge of −2, it has 3 N at 1.87 to 1.95 Å, and one P atom has moved 1.4 Å away from it.", "HSE06 often makes so wide a gap too narrow, by a few tenths of an eV or, in the widest, by over 2 eV, so levels may lie further from one edge or both than is given, and one just inside the true gap may be missed."]}, "run_times": {"this_property": ["Our DFT code, r²SCAN single point (12 atoms, 72 k-points): 4 s on 4 vCPUs (AMD EPYC).", "Our DFT code, HSE06 single point with band energies (12 atoms, 48 k-points, bands at 5 k-points): 20 s on 16 vCPUs (AMD EPYC).", "Our DFT code, r²SCAN single point with band energies (12 atoms, 126 k-points, bands at 4 k-points): 8 s on 4 vCPUs (AMD EPYC).", "Our DFT code, r²SCAN DFPT Γ-point phonons, permittivity and Born charges with their ground state (12 atoms, 72 k-points, further k-points of its own for the field's response): 19 s on 16 vCPUs (Intel Xeon).", "pydefect, finite-size charge corrections, 16 runs: 2 to 3 s each on 4 vCPUs, summing to 34 s.", "Its runs, timed or not, include those on the perfect crystal, and the semilocal search for the defect's structures."]}}